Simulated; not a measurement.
{"formula": "C16H30CrO4P2", "space_group": "P-1", "property": "electric field gradients and quadrupole couplings", "method": {"name": "r²SCAN+rVV10", "program": "dft", "known_error": "In our tests on 74 crystals, 83 quadrupole couplings of various elements lay typically 10% from the measured ones, and within 25% four times in five, though small ones can be far off."}, "notes": ["The gradients are for atoms at rest. Vzz is the tensor's principal value of largest size. A coupling is the size of eQVzz/h, for the isotope's tabulated quadrupole moment Q (Stone, IAEA, INDC(NDS)-0833, 2021). A site's number counts its element's sites in the structure's order.", "Our tests had no ²H. Where water or a CH₃, NH₃ or NH₄ group turns, a measured coupling is an average, and can be far smaller.", "The remaining notes are on the crystal's structure and ground state.", "In a crystal of molecules, the gap in r²SCAN+rVV10 was typically 35 to 45% narrower than by G₀W₀ in our tests."], "caution": "Some of these results are doubtful; see the notes after them.", "structure": {"cell": {"a": 7.323, "b": 7.515, "c": 9.07, "alpha": 108.55, "beta": 96.24, "gamma": 91.55}, "sites": [["Cr", "1a", 0, 0, 0], ["H", "2i", 0.0139, 0.2243, 0.4014], ["H", "2i", 0.0844, 0.7525, 0.2812], ["H", "2i", 0.1063, 0.404, 0.3436], ["H", "2i", 0.122, 0.9456, 0.4568], ["H", "2i", 0.2174, 0.4611, 0.6245], ["H", "2i", 0.2619, 0.7549, 0.4307], ["H", "2i", 0.3032, 0.237, 0.583], ["H", "2i", 0.3024, 0.39, 0.0479], ["H", "2i", 0.3502, 0.5167, 0.2488], ["H", "2i", 0.3859, 0.8342, 0.2049], ["H", "2i", 0.4069, 0.4077, 0.5175], ["H", "2i", 0.4412, 0.0106, 0.3861], ["H", "2i", 0.4948, 0.1304, 0.0913], ["H", "2i", 0.4697, 0.527, 0.869], ["H", "2i", 0.4648, 0.7445, 0.7082], ["C", "2i", 0.081, 0.7576, 0.9533], ["C", "2i", 0.1436, 0.2851, 0.3832], ["C", "2i", 0.1548, 0.0492, 0.8663], ["C", "2i", 0.1901, 0.8423, 0.3699], ["C", "2i", 0.2752, 0.3506, 0.5348], ["C", "2i", 0.3259, 0.9377, 0.2984], ["C", "2i", 0.4022, 0.4125, 0.1514], ["C", "2i", 0.4353, 0.2306, 0.1872], ["P", "2i", 0.2251, 0.1106, 0.2138], ["O", "2i", 0.1311, 0.6067, 0.9212], ["O", "2i", 0.251, 0.0768, 0.7815]], "relaxed_in": "r²SCAN+rVV10", "starting_structure": "a measured one from the Crystallography Open Database"}, "values": {"sites": {"Cr": {"Vzz_1e21_V_per_m2": 4.25, "asymmetry": 0.06, "isotope": "53Cr", "quadrupole_coupling_size_MHz": 15.4, "highest_NQR_line_MHz": 7.71}, "H1": {"Vzz_1e21_V_per_m2": 2.77, "asymmetry": 0.03, "isotope": "2H", "quadrupole_coupling_size_MHz": 0.191, "highest_NQR_line_MHz": 0.145}, "H2": {"Vzz_1e21_V_per_m2": 2.77, "asymmetry": 0.02, "isotope": "2H", "quadrupole_coupling_size_MHz": 0.192, "highest_NQR_line_MHz": 0.145}, "H3": {"Vzz_1e21_V_per_m2": 2.75, "asymmetry": 0.03, "isotope": "2H", "quadrupole_coupling_size_MHz": 0.19, "highest_NQR_line_MHz": 0.144}, "H4": {"Vzz_1e21_V_per_m2": 2.82, "asymmetry": 0.04, "isotope": "2H", "quadrupole_coupling_size_MHz": 0.195, "highest_NQR_line_MHz": 0.148}, "H5": {"Vzz_1e21_V_per_m2": 2.79, "asymmetry": 0.03, "isotope": "2H", "quadrupole_coupling_size_MHz": 0.193, "highest_NQR_line_MHz": 0.146}, "H6": {"Vzz_1e21_V_per_m2": 2.8, "asymmetry": 0.02, "isotope": "2H", "quadrupole_coupling_size_MHz": 0.193, "highest_NQR_line_MHz": 0.146}, "H7": {"Vzz_1e21_V_per_m2": 2.79, "asymmetry": 0.03, "isotope": "2H", "quadrupole_coupling_size_MHz": 0.193, "highest_NQR_line_MHz": 0.146}, "H8": {"Vzz_1e21_V_per_m2": 2.8, "asymmetry": 0.03, "isotope": "2H", "quadrupole_coupling_size_MHz": 0.194, "highest_NQR_line_MHz": 0.147}, "H9": {"Vzz_1e21_V_per_m2": 2.85, "asymmetry": 0.03, "isotope": "2H", "quadrupole_coupling_size_MHz": 0.197, "highest_NQR_line_MHz": 0.15}, "H10": {"Vzz_1e21_V_per_m2": 2.75, "asymmetry": 0.02, "isotope": "2H", "quadrupole_coupling_size_MHz": 0.19, "highest_NQR_line_MHz": 0.144}, "H11": {"Vzz_1e21_V_per_m2": 2.85, "asymmetry": 0.03, "isotope": "2H", "quadrupole_coupling_size_MHz": 0.197, "highest_NQR_line_MHz": 0.149}, "H12": {"Vzz_1e21_V_per_m2": 2.76, "asymmetry": 0.03, "isotope": "2H", "quadrupole_coupling_size_MHz": 0.191, "highest_NQR_line_MHz": 0.145}, "H13": {"Vzz_1e21_V_per_m2": 2.79, "asymmetry": 0.02, "isotope": "2H", "quadrupole_coupling_size_MHz": 0.193, "highest_NQR_line_MHz": 0.146}, "H14": {"Vzz_1e21_V_per_m2": 2.79, "asymmetry": 0.03, "isotope": "2H", "quadrupole_coupling_size_MHz": 0.193, "highest_NQR_line_MHz": 0.146}, "H15": {"Vzz_1e21_V_per_m2": 2.76, "asymmetry": 0.02, "isotope": "2H", "quadrupole_coupling_size_MHz": 0.191, "highest_NQR_line_MHz": 0.144}, "C1": {"Vzz_1e21_V_per_m2": -6.59, "asymmetry": 0.15}, "C2": {"Vzz_1e21_V_per_m2": 0.51, "asymmetry": 0.52}, "C3": {"Vzz_1e21_V_per_m2": -6.57, "asymmetry": 0.16}, "C4": {"Vzz_1e21_V_per_m2": 0.79, "asymmetry": 0.37}, "C5": {"Vzz_1e21_V_per_m2": 0.78, "asymmetry": 0.41}, "C6": {"Vzz_1e21_V_per_m2": -0.52, "asymmetry": 0.96}, "C7": {"Vzz_1e21_V_per_m2": 0.98, "asymmetry": 0.26}, "C8": {"Vzz_1e21_V_per_m2": 0.43, "asymmetry": 0.77}, "P": {"Vzz_1e21_V_per_m2": -7.04, "asymmetry": 0.05}, "O1": {"Vzz_1e21_V_per_m2": 1.19, "asymmetry": 0.16, "Vzz_axis": "at 86° to its shortest bond (to C)", "isotope": "17O", "quadrupole_coupling_size_MHz": 0.735, "highest_NQR_line_MHz": 0.219}, "O2": {"Vzz_1e21_V_per_m2": 1.09, "asymmetry": 0.32, "Vzz_axis": "at 88° to its shortest bond (to C)", "isotope": "17O", "quadrupole_coupling_size_MHz": 0.675, "highest_NQR_line_MHz": 0.199}}}, "ground_state": {"method": "r²SCAN+rVV10", "program": "dft", "energy_above_hull_meV_per_atom": 162, "magnetic_order": "none"}, "notes_on_the_results": {"notes": ["By Löwdin's projections, O1's p orbital along the axis of Vzz holds 1.50 electrons, and the two across it 1.55 each on average; O2's p orbital along the axis of Vzz holds 1.51 electrons, and the two across it 1.55 each on average. These counts move charge from anions to cations, so they compare only between sites with like neighbours, and to about 0.03 electron. In our tests an imbalance of under 0.2 electron followed the gradient poorly.", "Where the asymmetry is near 1, Vzz's sign and axis say little.", "The remaining notes are on the crystal's structure and ground state.", "Its volume ends 6% smaller than in the measured structure from which it began. The calculation leaves out thermal and zero-point expansion."]}, "run_times": {"this_property": ["r²SCAN+rVV10 single point with electric field gradients (53 atoms, 96 k-points): 23 s on 16 vCPUs (AMD EPYC).", "r²SCAN+rVV10 single point (53 atoms, 96 k-points): 32 s on 16 vCPUs (AMD EPYC).", "Together these used 15 vCPU-minutes."]}}